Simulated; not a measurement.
{"formula": "EuVSi2O7", "space_group": "C2", "property": "plasma frequency and Fermi velocity", "method": {"name": "r²SCAN+U (U = 1 eV on V)", "program": "The DFT code and BoltzTraP2 26.3.1", "known_error": "In our tests on 28 metals, its plasma frequencies missed the measured ones by 13% in the median and were mostly too high, most of all in the magnets Fe and FeSn, at 1.7 and 2.6 times the measured."}, "notes": ["BoltzTraP2 interpolated the bands from 1178 irreducible k-points. The sums over the Fermi surface are at 300 K, without spin–orbit coupling. The plasma frequency is Drude's, unscreened. All electrons are taken to have one mean free path λ, which isn't calculated. Correlations that make electrons heavier are left out.", "These figures depend on the U, and this method can leave a real Mott insulator metallic.", "These are the figures of the magnetic order that is given, and can change much with that order.", "The remaining notes are on the crystal's structure and ground state.", "r²SCAN can make the volume of a compound of divalent Eu 5% too small. It also binds trivalent Eu too weakly, by about 0.6 eV for each Eu atom beyond its usual error, in our test against measurement.", "r²SCAN+U can choose the wrong magnetic order, or give one to a crystal that really has none."], "caution": "Some of these results are doubtful; see the notes after them.", "values": {"plasma_frequency_eV": 0.33, "rms_fermi_velocity_1e5_m_per_s": 0.56, "resistivity_times_mean_free_path_1e-16_ohm_m2": 270, "lowest_plasma_frequency_eV": 0.23, "highest_plasma_frequency_eV": 0.47, "resistivity_times_mean_free_path_along_best_axis_1e-16_ohm_m2": 142, "resistivity_times_mean_free_path_along_worst_axis_1e-16_ohm_m2": 494, "spin_polarisation_of_current_percent": 100}, "structure": {"cell": {"a": 6.723, "b": 8.426, "c": 4.617, "beta": 99.4}, "sites": [["Eu", "2a", 0, 0, 0], ["V", "2a", 0, 0.6006, 0], ["Si", "4c", 0.2175, 0.2765, 0.4243], ["O", "2b", 0, 0.2062, 0.5], ["O", "4c", 0.1279, 0.7843, 0.2706], ["O", "4c", 0.1866, 0.4398, 0.2384], ["O", "4c", 0.2168, 0.6345, 0.7825]], "relaxed_in": "r²SCAN+U (U = 1 eV on V)", "starting_structure": "a calculated one from the Alexandria database"}, "ground_state": {"method": "r²SCAN+U", "program": "dft", "energy_above_hull_meV_per_atom": 63, "magnetic_order": "ferromagnetic", "kind_of_order_is_decided_in_this_method": false}, "notes_on_the_results": {"notes": ["The plasma frequency is 0.47 eV along a, 0.24 along b and 0.23 normal to the ab plane, with a root mean square of 0.33.", "The resistivity times λ is 142 × 10⁻¹⁶ Ω m² along a, 484 along b and 494 normal to the ab plane, with a harmonic mean of 270.", "The mean plasma frequency is 0.33 eV for the majority spin and 0.00 eV for the minority spin, which add in squares. In these sums the two spins have 0.16 and 0.00 states per eV and atom. With one relaxation time, the current's spin polarisation is 100%, in favour of the majority spin.", "r²SCAN+U puts europium's filled 4f states too high, so the real crystal may be a semiconductor, with no Fermi surface.", "In this method it has few carriers, whose number rests on a slight overlap of the bands, so these figures are only rough.", "The remaining notes are on the crystal's structure and ground state.", "Its Eu has a moment of about 6 μB, which marks it as trivalent, or nearly so. The real trivalent ion has no moment in its ground state, since its orbital moment, which is left out here, cancels its spin. r²SCAN+U also puts its one empty majority-spin 4f level at or just above the Fermi level, which closes any real gap or makes it far too narrow.", "The magnetic order is undecided, since the lowest states are too close to rank with confidence.", "r²SCAN puts europium's filled 4f states too high, which often closes a gap, and then makes its magnetic order unreliable. In that functional the crystal's electrons nearly fill whole bands, so the real one may well be a semiconductor."]}, "run_times": {"this_property": ["r²SCAN+U single point with band energies, 6 runs (11 atoms, 768 k-points, spin-polarised): from 50 s (bands at 161 k-points) to 79 s (bands at 320 k-points) on 16 vCPUs (Intel Xeon), summing to 6.5 min.", "BoltzTraP2, band interpolation and Boltzmann transport, 3 runs (11 atoms, 2 bands): from 4 s (161 irreducible k-points) to 9 s (1,178 irreducible k-points) on 4 vCPUs (AMD EPYC), summing to 17 s.", "Together these used 1.8 vCPU-hours."]}}